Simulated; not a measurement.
{"material": "amorphous Si₆₄Sr₃₆ oxide", "family": "silicate glasses and oxynitrides", "design": {"base": "Si", "second": "Sr", "second_percent": 36, "third": null, "third_percent": 0, "fourth": null, "fourth_percent": 0, "nitrogen": 0}, "nominal_atomic_percent": {"O": 62.12, "Si": 24.24, "Sr": 13.64}, "method": "One cell of this glass, which learned potentials quenched from the melt and DFT then relaxed. One cell's values scatter about the glass's. Springs kept the hot anions from pairing. So fast a quench leaves more disorder than a real glass has, and the composition may really crystallise or unmix. VASP then calculated the cells in r²SCAN+rVV10 at one k-point, without spin. A cell counts as relaxed if no force is over 0.15 eV/Å. A learned potential proposes how the ions follow a strain or a field, and directions in which it slides are pinned. That can leave one cell's modulus a fifth too high. The moduli are Voigt's averages, an upper bound. Neighbours are counted within 1.32 times the cation's usual distance to its three nearest anions, and their means are over the cations. The mean bond length averages each kind of bond's median. The formation energy is from the elements' crystals and molecules, whose runs had their own cutoff and k-meshes, with no correction. The electrons' responses are plain r²SCAN's. The spectrum is of independent electrons on a finer mesh, with the empty bands raised by HSE06's shift. Tauc's line is fitted where α is 30,000 to 200,000 per cm, and no gap is given where it ends well below the cells' lowest transitions. The index is at 633 nm, from ε∞ in a finite field, with that spectrum's dispersion.", "check_against_measurements": {"summary": "Against measurements on dense films and bulk glasses of oxides and oxynitrides, this method's mean error, and its root-mean-square error in a change, were: density 1% low and 5% (45 cases); Young's modulus 18% low and 21% (29 cases); index 1% high and 3% (34 cases); dielectric constant κ 3% low and 37% (76 cases); Tauc gap 13% low and 23% (31 cases, and 1 with no value). Over amorphous materials of all sorts, they were 1% high and 2% for 50 bond lengths, and 1% high and 13% for 53 coordination numbers. No formation energy or thermal conductivity was compared.", "properties": {"density": {"bar": "met", "least_change_taken_as_resolved": "12%"}, "Young's modulus": {"bar": "missed, with an error in a change of 21% (23% among films), against a bar of 11% and 64% for predicting no change", "least_change_taken_as_resolved": "26%"}, "refractive index": {"bar": "missed, with an error in a change of 4.1% among films, against a bar of 3.5% and 19% for predicting no change", "least_change_taken_as_resolved": "7%"}, "dielectric constant κ": {"bar": "missed, with an error in a change of 37% (45% among films), against a bar of 15% and 90% for predicting no change", "least_change_taken_as_resolved": "57%"}, "Tauc gap": {"bar": "missed, with an error in a change of 23%, against a bar of 9% and 39% for predicting no change", "least_change_taken_as_resolved": "26%"}, "mean bond length": {"bar": "missed, with an error in a change of 2.7% among films, against a bar of 2% and 22% for predicting no change", "least_change_taken_as_resolved": "4%"}, "mean coordination number": {"bar": "missed, with an error in a change of 13% (15% among films), against a bar of 10% and 69% for predicting no change", "least_change_taken_as_resolved": "17%"}}}, "atoms_in_the_cell": {"O": 61, "Si": 24, "Sr": 13}, "density_g_per_cm3": 3.253, "youngs_modulus_gpa": 61.264, "mean_coordination": 5.027, "mean_bond_length_angstrom": 2.103, "formation_energy_ev_per_atom": -3.143, "static_dielectric_constant": 7.68, "refractive_index": 1.597, "tauc_gap_ev": 6.3, "bulk_modulus_gpa": 49.649, "shear_modulus_gpa": 23.666, "electronic_dielectric_constant": 2.514, "hse06_gap_between_levels_at_gamma_ev": 5.748, "failures": [], "structure_from_the_learned_potential": {"cubic_cell_side_angstrom": 11.339, "positions_angstrom": {"O": [[4.458, 1.718, 1.501], [5.444, 9.723, 9.326], [7.005, 0.642, 3.027], [4.151, 7.466, 8.344], [6.706, 7.995, 7.946], [8.047, 10.53, 8.641], [5.348, 7.705, 4.886], [10.617, 4.913, 7.782], [3.177, 2.563, 8.546], [10.813, 8.411, 5.022], [4.939, 9.543, 6.76], [10.783, 7.602, 8.203], [6.583, 4.952, 0.596], [0.628, 9.844, 6.782], [10.482, 6.127, 1.825], [6.332, 5.594, 3.787], [2.134, 6.488, 11.302], [3.215, 8.785, 2.13], [3.551, 4.273, 4.26], [8.981, 10.364, 3.557], [2.485, 2.528, 5.925], [9.725, 6.118, 10.052], [7.965, 3.048, 4.53], [8.552, 6.329, 7.697], [9.926, 1.488, 3.523], [6.88, 9.293, 2.426], [0.65, 2.621, 7.713], [2.209, 0.402, 7.457], [3.522, 4.94, 1.734], [8.545, 2.964, 1.955], [2.302, 2.642, 2.655], [4.285, 5.128, 10.541], [2.275, 3.655, 11.252], [7.523, 2.254, 7.981], [4.293, 1.76, 4.096], [9.207, 0.282, 5.91], [0.036, 10.982, 4.468], [1.288, 5.07, 3.052], [8.445, 2.144, 10.426], [2.194, 9.316, 8.779], [6.211, 5.822, 6.572], [1.852, 5.065, 8.148], [11.271, 3.736, 1.172], [6.222, 0.768, 9.797], [7.279, 10.229, 11.23], [5.823, 8.047, 0.4], [4.374, 10.033, 4.189], [0.506, 1.562, 11.183], [8.588, 8.145, 0.887], [10.974, 10.437, 0.263], [1.963, 9.282, 4.47], [10.261, 4.125, 3.586], [7.918, 7.328, 5.175], [0.322, 11.169, 9.162], [5.053, 3.148, 6.17], [5.955, 3.249, 9.983], [0.073, 3.802, 9.914], [6.451, 5.611, 9.213], [2.305, 10.995, 10.978], [2.687, 0.015, 2.806], [6.778, 10.069, 4.963]], "Si": [[0.731, 3.151, 11.234], [6.557, 6.508, 5.064], [2.629, 4.205, 2.929], [3.453, 1.435, 2.688], [0.52, 9.595, 5.141], [5.342, 9.298, 5.215], [5.191, 8.636, 8.105], [9.125, 2.941, 3.467], [7.116, 2.146, 9.507], [3.009, 9.827, 3.306], [7.31, 10.502, 3.439], [1.396, 10.49, 8.093], [9.851, 0.165, 4.453], [11.149, 4.82, 2.43], [2.185, 2.018, 7.441], [0.745, 11.275, 10.825], [6.843, 10.577, 9.672], [3.865, 2.917, 5.177], [6.983, 6.393, 7.893], [0.572, 4.149, 8.371], [9.971, 6.251, 8.494], [2.947, 5.155, 0.156], [5.885, 4.803, 10.542], [7.151, 8.831, 0.806]], "Sr": [[4.946, 7.013, 2.369], [3.448, 8.738, 10.908], [10.806, 7.859, 11.264], [8.993, 8.905, 6.829], [6.23, 3.284, 2.653], [9.038, 0.664, 1.073], [4.243, 4.659, 7.915], [9.722, 1.206, 8.155], [3.907, 1.452, 10.547], [1.726, 7.413, 7.434], [9.278, 7.686, 3.276], [8.962, 4.467, 0.136], [6.821, 1.477, 5.825]]}}, "structure_relaxed_by_dft": {"cubic_cell_side_angstrom": 11.249, "positions_angstrom": {"O": [[4.325, 1.679, 1.342], [5.484, 9.906, 9.222], [6.988, 0.621, 2.608], [4.057, 7.78, 8.281], [6.725, 7.983, 7.991], [8.062, 10.617, 8.45], [5.357, 7.712, 4.822], [10.516, 4.57, 7.597], [3.266, 2.418, 8.439], [10.686, 8.533, 4.883], [5.181, 9.652, 6.649], [10.633, 7.294, 7.657], [6.307, 5.07, 0.725], [0.513, 9.852, 6.792], [10.469, 6.239, 1.845], [6.263, 5.529, 3.811], [2.004, 6.418, 0.096], [3.149, 8.622, 2.171], [3.357, 4.106, 4.402], [9.029, 10.436, 3.406], [2.609, 1.912, 5.843], [10.064, 5.97, 9.856], [7.812, 2.979, 4.499], [8.391, 5.969, 7.804], [9.884, 1.654, 3.433], [7.069, 9.127, 2.287], [0.785, 2.416, 7.535], [2.309, 0.112, 7.795], [3.453, 4.847, 1.817], [8.409, 3.162, 1.928], [2.207, 2.562, 2.654], [4.091, 5.114, 10.479], [2.167, 3.588, 11.247], [7.383, 2.346, 7.975], [4.332, 1.714, 3.904], [9.172, 0.409, 5.803], [0.14, 11.082, 4.454], [1.232, 5.01, 3.113], [8.507, 2.512, 10.353], [1.56, 8.944, 9.016], [6.065, 5.857, 6.583], [1.859, 4.933, 7.99], [11.063, 3.835, 1.136], [6.465, 0.861, 10.011], [7.493, 9.979, 11.024], [5.695, 8.058, 0.317], [4.382, 10.007, 4.101], [0.346, 1.506, 0.106], [8.417, 7.622, 0.677], [10.84, 10.263, 0.395], [1.996, 9.271, 4.563], [10.06, 4.286, 3.602], [7.89, 7.254, 5.217], [0.14, 11.168, 9.209], [5.016, 2.997, 6.113], [5.867, 3.293, 10.011], [0.14, 3.498, 9.717], [6.232, 5.679, 9.241], [2.213, 10.894, 10.889], [2.617, 11.211, 2.73], [6.831, 10.074, 4.718]], "Si": [[0.621, 3.091, 11.191], [6.508, 6.469, 5.067], [2.542, 4.107, 2.998], [3.374, 1.378, 2.566], [0.52, 9.66, 5.127], [5.419, 9.313, 5.082], [5.262, 8.775, 8.038], [8.981, 3.053, 3.438], [7.138, 2.316, 9.542], [2.98, 9.724, 3.3], [7.373, 10.467, 3.189], [1.163, 10.284, 8.251], [9.848, 0.317, 4.354], [11.02, 4.875, 2.435], [2.282, 1.705, 7.421], [0.639, 11.175, 10.869], [6.967, 10.595, 9.598], [3.84, 2.682, 5.127], [6.877, 6.358, 7.915], [0.632, 3.936, 8.21], [9.952, 5.985, 8.267], [2.815, 5.074, 0.254], [5.689, 4.841, 10.549], [7.157, 8.611, 0.656]], "Sr": [[4.944, 6.908, 2.309], [3.339, 8.608, 10.811], [10.96, 7.771, 11.131], [8.996, 8.899, 6.751], [6.1, 3.208, 2.585], [9.013, 0.912, 0.991], [4.256, 4.48, 7.843], [9.68, 1.461, 8.034], [3.987, 1.193, 10.343], [1.727, 7.295, 7.273], [9.176, 7.705, 3.234], [8.741, 4.978, 0.288], [6.806, 1.385, 5.887]]}}, "run_times": ["melt and quench on the learned potential PET-MAD-S 1.6 (with VASP's single points, to correct its pressure), 6 runs (98 to 100 atoms): 4,868 to 7,046 s each on 4 vCPUs (AMD EPYC, Intel Xeon).", "r²SCAN+rVV10 relaxation in VASP, 6 runs (98 to 100 atoms): 543 to 2,410 s each on 16 vCPUs (AMD EPYC).", "r²SCAN response to a field in VASP, 4 runs (98 to 100 atoms): 897 to 1,980 s each on 16 vCPUs (AMD EPYC, Intel Xeon).", "r²SCAN+rVV10 force constants in VASP, 4 runs (98 to 100 atoms): 424 to 610 s each on 16 vCPUs (AMD EPYC, Intel Xeon).", "r²SCAN+rVV10 elastic constants in VASP, 6 runs (98 to 100 atoms): 930 to 1,606 s each on 16 vCPUs (AMD EPYC, Intel Xeon).", "HSE06 levels in VASP, 4 runs (98 to 100 atoms): 177 to 322 s each on 16 vCPUs (AMD EPYC).", "r²SCAN optical spectrum in VASP, 4 runs (98 to 100 atoms): 414 to 1,134 s each on 16 vCPUs (AMD EPYC, Intel Xeon)."]}